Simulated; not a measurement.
{"property": "XPS core-level shifts at a defect", "host": "zinc-blende GaAs", "formula": "GaAs", "space_group": "F-43m", "defect": "O on a site of As next to Zn on a site of Ga", "symbol": "O_As–Zn_Ga(0)", "charge": 0, "series": ["Core-level shifts of O in zinc-blende GaAs", "Core-level shifts of Zn in zinc-blende GaAs", "Core-level shifts of the host's atoms around a guest on a site of As next to Zn on a site of Ga in zinc-blende GaAs"], "method": "Every value is calculated by DFT, and not measured, in the plane-wave PAW program VASP 6.6.1. The cell has 216 sites, on a lattice from r²SCAN in our DFT code, with one mean-value k-point, a cutoff of 410 eV, a finer grid for the density than usual and the PAW files As_GW, Ga_GW, O and Zn. The start is the lowest state of this charge in an earlier search of many sites, shapes and spins, in r²SCAN and HSE06. Its relaxation is in the meta-GGA r²SCAN, as a closed shell. That state's bonds, charges and core levels are used to choose at most three atoms, within 5.5 Å of the defect. On that structure, r²SCAN, the screened hybrid HSE06 and the GGA PBEsol give each one's binding energy as the difference of two total energies (ΔSCF), without and with a whole core hole. Its electron leaves the cell, the valence electrons relax, and the atoms and the other core electrons are held. The hole has no spin, and there is no spin–orbit coupling. Such an energy holds a constant of the PAW file, so only its shift is given, from a reference in the same supercell. Our own code aligns each cell with the perfect one by its far atoms' core levels, and takes out the potential of a charged defect's images, as Kumagai and Oba's point charges (Phys. Rev. B 89, 195205) in the crystal's calculated static permittivity. Bader charges are from critic2, with the smooth valence density summed in the whole density's basins, so they can differ from all-electron ones. The warm-ups start from neutral atoms' density, which in a charged cell draws a harmless warning from VASP's mixer (BRMIX).", "definitions": "A positive shift is to a higher binding energy. It's that between two peaks of one sample, with one Fermi level, in the limit of few defects. A defect that moves the Fermi level also moves all the peaks together, which isn't counted. A charged defect's own potential is counted, with no screening by free carriers or by a nearby defect of the other sign. The initial-state part is from the Kohn–Sham core level in the ground state, and the screening part is the rest, which is negative where the electrons screen the hole better than at the reference. The final state is the one that an SCF with a closed shell reached, and there are no satellites, widths or intensities. Few atoms lie beside a dilute defect, so a shift doesn't show that its peak could be seen. A small v is a vacancy.", "lab_check": "This method missed its lab check, whose mark was a mean miss of 25%. On 36 shifts of a host's atom with one or two known bonds changed, r²SCAN's mean miss was 0.63 eV, or 56% of the measured shifts' mean size (59% in HSE06 and 52% in PBEsol). Of the 34 that were measured at 0.3 eV or more, it gave 33 the right sign and 1 almost no shift, but it gave the smaller shift of Si–H in silicon the wrong sign. All are lines of O, C, Si, Ge or As, so no metal's line was checked, and none was measured at a lone defect in a bulk crystal. They are of the same bond at a surface, at an interface or in a film, where its strain, screening and charge differ. Our shift was too large in 13 of the 14 where our defect was charged (mostly O–H), and too small in 15 of the 22 where it was neutral. On 6 shifts between two forms of a guest, mostly in heavily doped or implanted samples, r²SCAN's mean miss was 2.55 eV (89%), with every sign right. Most of that miss is from two shifts in SiO₂ between forms of opposite charge, which it made about 2.5 times too large.", "known_error": "In our tests in r²SCAN, a cell about twice as large moved 35 shifts at 16 charged defects by a mean 0.02 eV (1.5% of their mean size) and at most 0.08, and 12 shifts at 6 neutral ones by a mean 0.04 eV (6%) and at most 0.15, at a deep defect in silicon. A cutoff of 600 eV with harder PAW files for the light elements moved 20 shifts by a mean 0.01 eV (0.7%). Like atoms' core levels in the perfect cells differ by up to 0.04 eV, and mostly by under 0.01, so a shift of under 0.1 eV means little. Searching 61 defects again, with three times the random moves, found a lower state at 7 of their 183 stable charges (4%).", "notes": ["With one k-point, atoms that should be alike beside a deep defect in silicon can differ in their places and shifts, and the most shifted of them is the one given. This host's narrow gap probably gives it the same error.", "This PAW file for As freezes the shallow 3d shell that holds the hole, which can put its shifts off, above all beside O or F. "], "lines": [{"line": "O 1s", "atom": "O1", "which": "the defect's own O", "neighbours_in_r²SCAN": "3 Ga at 2.02 Å", "Bader_charge_in_r²SCAN_e": -1.17, "against": "the line of O_As(+1) in the same crystal", "note": "With the hole in the reference the far atoms feel only part of the charge that they do of a hole in the perfect crystal (73% in PBEsol). So some charge may have fallen towards that hole, or another final state may lie close by, and this shift is less sure.", "shift_eV": {"r²SCAN": -0.18, "HSE06": -0.18, "PBEsol": -0.17}, "agreement_between_methods": "The three methods agree on the sign. They span 0.01 eV, or 6% of their mean size.", "parts_in_r²SCAN_eV": {"initial_state": -0.21, "screening": 0.03}, "alignment_and_images_included_in_r²SCAN_eV": -0.18, "reference_sites_in_r²SCAN": [{"neighbours": "3 Ga at 2.02 Å", "Bader_charge_e": -1.17}]}, {"line": "Zn 2p", "atom": "Zn2", "which": "the defect's own Zn", "neighbours_in_r²SCAN": "3 As at 2.38 Å", "Bader_charge_in_r²SCAN_e": 0.55, "against": "the line of Zn_Ga(-1) in the same crystal", "shift_eV": {"r²SCAN": 0.79, "HSE06": 0.83, "PBEsol": 0.7}, "agreement_between_methods": "The three methods agree on the sign. They span 0.13 eV, or 17% of their mean size.", "parts_in_r²SCAN_eV": {"initial_state": 0.63, "screening": 0.16}, "alignment_and_images_included_in_r²SCAN_eV": 0.14, "reference_sites_in_r²SCAN": [{"neighbours": "4 As at 2.44 Å", "Bader_charge_e": 0.55}]}, {"line": "As 3d", "atom": "As8", "which": "the As whose bonds the defect changes most, or one of several such, which is on or near a site of its own, 2.4 Å from the nearest part of the defect", "neighbours_in_r²SCAN": "1 Zn at 2.38 Å and 3 Ga at 2.43 to 2.45 Å", "Bader_charge_in_r²SCAN_e": -0.69, "against": "the line of As in the perfect crystal", "shift_eV": {"r²SCAN": -0.22, "HSE06": -0.23, "PBEsol": -0.2}, "agreement_between_methods": "The three methods agree on the sign. They span 0.03 eV, or 14% of their mean size.", "parts_in_r²SCAN_eV": {"initial_state": -0.25, "screening": 0.03}, "alignment_and_images_included_in_r²SCAN_eV": -0.05, "reference_sites_in_r²SCAN": [{"neighbours": "4 Ga at 2.45 Å", "Bader_charge_e": -0.67}]}], "structure_in_r²SCAN": {"shape": "One O lies 0.51 Å from a 4-fold site of As, with 3 Ga at 2.02 Å. One Zn lies 0.40 Å from a 4-fold site of Ga, with 3 As at 2.38 Å. Those two atoms are 3.37 Å apart.", "largest_force_eV_per_Å": 0.04, "triplet_above_the_closed_shell_at_this_structure_and_k_point_eV": 1.38, "nearest_and_most_shifted_atoms": {"columns": "atom, x, y and z (Å from the defect's middle), Bader charge (e), and initial-state shift (eV; As 3d, Ga 2p, O 1s and Zn 2p) from its own site in the perfect crystal, or for one of the defect's own atoms from its reference. The initial-state shifts of Ga are rough here, with the d shell frozen, which has moved them by up to 0.6 eV, or more than their size", "rows": ["O1 0.972 -0.972 -0.971 -1.17 -0.21", "Zn2 -0.972 0.972 0.971 +0.55 +0.63", "Ga3 1.971 0.464 -1.973 +0.91 +0.62", "Ga4 -0.464 -1.972 -1.973 +0.91 +0.62", "Ga5 1.973 -1.973 0.466 +0.91 +0.62", "As6 -2.176 -0.693 2.175 -0.69 -0.25", "As7 0.693 2.177 2.175 -0.69 -0.25", "As8 -2.177 2.177 -0.695 -0.69 -0.25", "As9 3.498 -3.497 -0.717 -0.67 +0.02", "As10 0.716 -3.497 -3.498 -0.67 +0.02", "As11 3.497 -0.716 -3.498 -0.67 +0.02", "Ga12 -3.584 3.585 0.730 +0.66 -0.07", "Ga13 -3.584 0.731 3.584 +0.66 -0.08", "Ga14 -0.730 3.585 3.584 +0.66 -0.08", "As15 0.667 -3.410 2.054 -0.67 +0.06", "As16 3.411 -0.666 2.054 -0.67 +0.06", "Ga17 -3.568 0.752 -2.084 +0.67 -0.09", "Ga18 -0.752 3.568 -2.085 +0.67 -0.09"]}, "references": {"O_As(+1)": "One O lies 0.49 Å from a 4-fold site of As, with 3 Ga at 2.02 Å.", "Zn_Ga(-1)": "One Zn lies on a 4-fold site of Ga, with 4 As at 2.44 Å."}, "primitive_cell_Å": ["2.8340 -2.8341 0.0000", "-2.8340 0.0000 -2.8340", "2.8340 2.8341 0.0000"], "supercell_matrix": [[3, 6, 3], [3, 0, 3], [3, 0, -3]], "nearest_image_Å": 17}, "run_times": ["r²SCAN relaxation in VASP, with core levels and a triplet's single point, 3 runs (216 atoms): 802 to 3,541 s each on 16 vCPUs (AMD EPYC).", "r²SCAN relaxation of the perfect cell in VASP, with core levels (216 atoms): 655 s on 16 vCPUs (AMD EPYC).", "r²SCAN single point in VASP, and its Bader charges in critic2, 4 runs (216 atoms): 820 to 1,562 s each on 16 vCPUs (AMD EPYC).", "r²SCAN single points without a core hole and with each, in VASP, from a semilocal warm-up, 4 runs (216 atoms): 895 to 2,968 s each on 16 vCPUs (AMD EPYC, Intel Xeon).", "HSE06 single point without a core hole, in VASP, from a semilocal warm-up, 4 runs (216 atoms): 1,531 to 3,657 s each on 16 vCPUs (AMD EPYC, Intel Xeon).", "HSE06 single point with a core hole, in VASP, from a semilocal warm-up, 6 runs (216 atoms): 2,091 to 2,789 s each on 16 vCPUs (AMD EPYC, Intel Xeon).", "PBEsol single points without a core hole and with each, in VASP, from a semilocal warm-up, 4 runs (216 atoms): 403 to 1,139 s each on 16 vCPUs (AMD EPYC).", "PBEsol single point without a core hole, in VASP, from a semilocal warm-up (216 atoms): 140 s on 16 vCPUs (Intel Xeon)."]}